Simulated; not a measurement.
{"formula": "Y2Pt", "space_group": "C2/m", "property": "relaxed structure and formation energy", "method": {"name": "r²SCAN", "program": "our DFT code", "known_error": "On alloys and other crystals with few anions or none in our tests, it missed measured formation enthalpies by 0.05 eV per atom and volumes by 1.5% on average. Its competing phases and elements may have used any of our builds. Put on one zero, their energies agreed within 0.13 meV per atom in nine of ten, but about one magnetic run in fifty ended in another state."}, "notes": ["A learned potential took the relaxation's first steps, and DFT finished it. No distortion of lower symmetry was looked for, except any that an order of spins or orbitals brings, so the crystal may be unstable against one.", "The values with spin–orbit coupling rest on a further run, with no atom moved and the spins started along c. All the others leave it out. In our tests on six compounds, our DFT code and VASP differed by 0.01 eV per atom on average in the coupling's effect on the formation energy.", "The hull is built from a list of measured and predicted phases of these elements, in the same method. Most of those were relaxed by a learned potential and then loosely by DFT, which in a few left the potential's cell as it was.", "In our tests the cohesive energies of 22 transition metals missed by 0.4 eV per atom on average, and a compound carries its elements' errors in proportion.", "The states at the Fermi level are averaged over about 0.1 eV.", "A label such as Y1 counts that element's sites, in the structure's order.", "The formation energy is relative to hcp Y (ferromagnetic in r²SCAN, unlike the real metal; the moments lower that metal by about 40 meV per Y atom) and fcc Pt."], "caution": "Some of these results are doubtful; see the notes after them.", "values": {"formation_energy_eV_per_atom": -0.953, "energy_above_hull_meV_per_atom": 44, "cohesive_energy_eV_per_atom": 5.59, "band_gap_eV": 0.0, "states_at_fermi_level_per_eV_per_atom": 0.66, "unenhanced_sommerfeld_coefficient_mJ_per_K2_per_mol_of_atoms": 1.54, "density_g_per_cm3": 7.85, "volume_Å3_per_atom": 26.31, "magnetic_order": "antiferromagnetic", "kind_of_order_is_decided_in_this_method": false, "net_moment_μB_per_formula_unit": 0.0, "formation_energy_with_spin_orbit_eV_per_atom": -0.939, "band_gap_with_spin_orbit_eV": 0.0, "states_at_fermi_level_with_spin_orbit_per_eV_per_atom": 0.66, "dimensions_of_bonding": 3, "is_polar": false, "nearest_neighbours_Å": {"Y–Pt": 2.86}, "neighbours": {"Y1": "4 Pt (2 at 2.91 and 2 at 3.06 Å) and 8 Y at 3.53 to 3.78 Å", "Y2": "3 Pt (2 at 2.86 and 1 at 2.87 Å) and 10 Y at 3.54 to 3.78 Å", "Pt": "7 Y at 2.86 to 3.06 Å and 1 Pt at 2.99 Å"}, "lowest_mixture_of_other_formulas": [{"formula": "Y5Pt3", "space_group": "P4/ncc", "share_of_atoms": 0.533, "formation_energy_eV_per_atom": -1.088, "structure_is_from": "Alexandria"}, {"formula": "Y5Pt2", "space_group": "C2/c", "share_of_atoms": 0.467, "formation_energy_eV_per_atom": -0.857, "structure_is_from": "Alexandria"}], "energy_above_that_mixture_meV_per_atom": 27}, "structure": {"cell": {"a": 12.502, "b": 3.779, "c": 8.124, "beta": 124.67}, "sites": [["Y", "4i", 0.0863, 0, 0.3876], ["Y", "4i", 0.3354, 0, 0.9257], ["Pt", "4i", 0.3687, 0, 0.3061]], "relaxed_in": "r²SCAN", "before_relaxation": {"source": "a calculated one from the Alexandria database", "space_group": "C2/m", "cell": {"a": 12.318, "b": 3.802, "c": 8.101, "beta": 123.88}, "sites": [["Y", "4i", 0.087, 0, 0.3834], ["Y", "4i", 0.3365, 0, 0.9264], ["Pt", "4i", 0.3665, 0, 0.3087]]}}, "notes_on_the_results": {"notes": ["The crystal lies 44 meV per atom above another structure of this formula, one from the Materials Project in space group Pnma. That structure has a formation energy of −0.998 eV per atom and 25.2 Å³ per atom, and is listed with 12 atoms in its primitive cell. On its own mesh of k-points, that structure's gap is zero in r²SCAN. The Materials Project or the COD lists a sample in that space group.", "The magnetic order is undecided, since the lowest states are too close to rank with confidence. Only some starts reach its moments, and DFT often gives such a metal moments that the real one lacks, so this one's may not be real."]}, "run_times": {"relaxation_and_ground_state": ["The learned potential PET-MAD, first guess at the structure, which DFT may not use (6 atoms): 11 s on 4 vCPUs (Intel Xeon).", "Our DFT code, r²SCAN single point, 8 runs (6 atoms): from 10 s (240 k-points, light settings) to 46 s (240 k-points, spin-polarised, light settings) on 4 vCPUs (Intel Xeon), summing to 3.9 min.", "Our DFT code, r²SCAN single point, 6 runs (spin-polarised): from 12 s to 67 s (both of those: 12 atoms, 120 k-points, light settings) on 16 vCPUs, summing to 2.8 min.", "Our DFT code, r²SCAN relaxation, 3 runs: from 6 s (6 atoms, 240 k-points, 5 steps) to 58 s (12 atoms, 324 k-points, spin-polarised, 4 steps) on 16 vCPUs, summing to 91 s.", "Our DFT code, r²SCAN single point with band energies (12 atoms, 324 k-points, bands at 236 k-points, spin-polarised): 45 s on 16 vCPUs (Intel Xeon).", "Our DFT code, r²SCAN single point with density of states (12 atoms, 80 k-points, 640-point k-mesh for the density of states, spin-polarised): 41 s on 16 vCPUs (Intel Xeon).", "Our DFT code, r²SCAN+SOC single point with density of states (12 atoms, 80 k-points, 640-point k-mesh for the density of states): 95 s on 16 vCPUs (AMD EPYC).", "Together these used 2.2 vCPU-hours."]}}